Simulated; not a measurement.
{"material": "amorphous Al₂Hf₂O₇ on Si", "family": "amorphous insulators on silicon, germanium and other cubic channels", "design": {"channel": "Si", "host": "Al", "guest": "Hf", "share": 0.5, "nitrogen": 0}, "what": "one periodic stack of amorphous Al₂Hf₂O₇ and Si(001), with two interfaces", "formula": "Al22Hf22O93Si88", "method": "A stack is periodic, with two abrupt interfaces on Si(001), and has no native oxide, interlayer, hydrogen or fixed charge. The insulator has just enough extra anions to take the electrons of the faces' cut bonds. The insulator was melted and quenched between the faces by the learned potential PET-MAD, with every mass set to 25 u, under restraints that keep the channel whole, its back bonds free of anions, the anions apart and the film unpolarised. Then r²SCAN relaxed it for up to about eight steps at one k-point, with the channel's inner planes held, and lined up the two sides by the potentials at their atoms. The insulator's edges are medians over 6 cells of the glass alone, which PET-MAD quenched and r²SCAN relaxed. They are from PBE0 with 1/ε∞ of exact exchange, in one snapshot of PET-MAD's zero-point and 300 K vibrations. The channel's edges are HSE06's at r²SCAN's lattice, with the valence edge raised as spin–orbit coupling raises r²SCAN's. The code is our DFT code, but for the channel's lattice and spin–orbit shift and the glass's ε∞, which are VASP's.", "check_against_measurements": {"summary": "This method failed its check, against internal photoemission from one group on 12 channels and photoemission from seven groups on silicon. Between channels, a change in the insulator's conduction edge over the channel's valence edge was 0.68 eV off (root mean square), where 0.5 was allowed and predicting no change gives 0.70. A change of insulator was 0.69 eV off for electrons, against 0.64, and 0.87 for holes, against 0.92. Without silica, both were about twice as far off as predicting no change. Against internal photoemission, the conduction edges of insulators other than silica lay 0.5 eV too low on silicon, on average, and 0.5 eV too high on germanium. Barriers for holes were 0.7 eV too high on average, and Al₂O₃'s and HfO₂'s on silicon 0.9 to 2.3 eV too high. Nine of the alloy channels weren't compared, SiGe among them. The channel's gap, which the barrier for electrons subtracts, is unchecked, as are the density, the permittivity and the bonds.", "properties": {}}, "caveats": ["The potential feels no long-range field, and it sets where the ions near the interface end up, and so the interface's dipole. Melting eight pairs again in r²SCAN moved their mean barriers by up to 0.7 eV, and the standard errors leave that out.", "A stack has a gap if r²SCAN gives it over 0.3 eV at its one k-point. The others are averaged in, and the mean is unsound if they are the majority.", "By our own rule, a cell is partly crystallised if its cations' strongest Bragg peak is over half a perfect crystal's. Glassy ones have 0.15 to 0.4 of it, and some lie between.", "The hybrid's gaps of these glasses can miss those of real films by about 2 eV either way. Silica's is 9.9 eV against a measured 8.9 (Afanas'ev and Stesmans, 2000)."], "against_photoemission": "In this design's mean, the insulator's conduction edge over the channel's valence edge is 0.53 eV below one group's measured value, and the barrier for holes is 1.50 eV above one group's measured value.", "this_stack": {"electron_barrier_ev": 1.288, "hole_barrier_ev": null, "r2scan_gap_at_one_k_point_ev": 0.951}, "mean_of_all_stacks": {"electron_barrier_ev": 1.531, "hole_barrier_ev": null, "percent_with_a_gap": 100.0}, "partly_crystallised": false, "strongest_bragg_peak_of_the_cations": 0.371, "mean_atom_of_the_channel_faces": {"bonds_to_insulator_anions": 2.0, "bonds_to_insulator_cations": 0.0, "bonds_along_the_face": 0.0, "share_with_under_four_bonds": 0.0}, "largest_force_left_ev_angstrom": 0.112, "quench_ps": 13.8, "structure_from_learned_potential": {"lattice_angstrom": [[10.88, 0.0, 0.0], [0.0, 10.88, 0.0], [0.0, 0.0, 30.706]], "sites_fractional": [["Si", 0.9744, 0.9804, 0.4428], ["Si", 0.2673, 0.2794, 0.4411], ["Si", 0.0157, 0.5372, 0.4422], ["Si", 0.2226, 0.741, 0.4459], ["Si", 0.5225, 0.0185, 0.4462], ["Si", 0.7164, 0.2371, 0.4453], ["Si", 0.481, 0.4833, 0.4457], ["Si", 0.7614, 0.7818, 0.4471], ["Si", 0.1223, 0.3868, 0.3991], ["Si", 0.3737, 0.1242, 0.4019], ["Si", 0.1174, 0.875, 0.3984], ["Si", 0.3705, 0.6292, 0.4027], ["Si", 0.6164, 0.3754, 0.3987], ["Si", 0.8678, 0.1301, 0.4016], ["Si", 0.6259, 0.8825, 0.3988], ["Si", 0.868, 0.6369, 0.4], ["Si", 0.9992, 0.2508, 0.3565], ["Si", 0.2482, 0.0005, 0.3561], ["Si", 0.9971, 0.7501, 0.3535], ["Si", 0.2529, 0.5046, 0.3546], ["Si", 0.4959, 0.2479, 0.3545], ["Si", 0.7513, 0.0037, 0.3542], ["Si", 0.4999, 0.7502, 0.3567], ["Si", 0.7486, 0.5014, 0.3562], ["Si", 0.125, 0.125, 0.31], ["Si", 0.375, 0.375, 0.31], ["Si", 0.125, 0.625, 0.31], ["Si", 0.375, 0.875, 0.31], ["Si", 0.625, 0.125, 0.31], ["Si", 0.875, 0.375, 0.31], ["Si", 0.625, 0.625, 0.31], ["Si", 0.875, 0.875, 0.31], ["Si", 0.0, 0.0, 0.2657], ["Si", 0.25, 0.25, 0.2657], ["Si", 0.0, 0.5, 0.2657], ["Si", 0.25, 0.75, 0.2657], ["Si", 0.5, 0.0, 0.2657], ["Si", 0.75, 0.25, 0.2657], ["Si", 0.5, 0.5, 0.2657], ["Si", 0.75, 0.75, 0.2657], ["Si", 0.125, 0.375, 0.2214], ["Si", 0.375, 0.125, 0.2214], ["Si", 0.125, 0.875, 0.2214], ["Si", 0.375, 0.625, 0.2214], ["Si", 0.625, 0.375, 0.2214], ["Si", 0.875, 0.125, 0.2214], ["Si", 0.625, 0.875, 0.2214], ["Si", 0.875, 0.625, 0.2214], ["Si", 0.0, 0.25, 0.1772], ["Si", 0.25, 0.0, 0.1772], ["Si", 0.0, 0.75, 0.1772], ["Si", 0.25, 0.5, 0.1772], ["Si", 0.5, 0.25, 0.1772], ["Si", 0.75, 0.0, 0.1772], ["Si", 0.5, 0.75, 0.1772], ["Si", 0.75, 0.5, 0.1772], ["Si", 0.125, 0.125, 0.1329], ["Si", 0.375, 0.375, 0.1329], ["Si", 0.125, 0.625, 0.1329], ["Si", 0.375, 0.875, 0.1329], ["Si", 0.625, 0.125, 0.1329], ["Si", 0.875, 0.375, 0.1329], ["Si", 0.625, 0.625, 0.1329], ["Si", 0.875, 0.875, 0.1329], ["Si", 0.0003, 0.9995, 0.0893], ["Si", 0.2531, 0.2438, 0.0909], ["Si", 0.0037, 0.4942, 0.0873], ["Si", 0.2549, 0.7446, 0.0871], ["Si", 0.5042, 0.9932, 0.0878], ["Si", 0.7542, 0.2438, 0.0871], ["Si", 0.5031, 0.4968, 0.0886], ["Si", 0.7586, 0.7403, 0.0877], ["Si", 0.1275, 0.3592, 0.0456], ["Si", 0.3751, 0.1204, 0.0466], ["Si", 0.1269, 0.8754, 0.0465], ["Si", 0.3758, 0.6117, 0.0416], ["Si", 0.6306, 0.3715, 0.0444], ["Si", 0.8709, 0.1101, 0.0411], ["Si", 0.6263, 0.8589, 0.0445], ["Si", 0.8844, 0.6137, 0.04], ["Si", 0.0246, 0.2119, 0.0015], ["Si", 0.2385, 0.0114, 0.0016], ["Si", 0.9928, 0.7683, 0.0009], ["Si", 0.2679, 0.458, 0.0003], ["Si", 0.4825, 0.2627, 0.0048], ["Si", 0.7648, 0.9557, 0.9978], ["Si", 0.533, 0.7069, 0.0003], ["Si", 0.7434, 0.4982, 0.9955], ["O", 0.1216, 0.1033, 0.7876], ["O", 0.0466, 0.0434, 0.4828], ["O", 0.7969, 0.4309, 0.9511], ["O", 0.4221, 0.7677, 0.8674], ["Hf", 0.2651, 0.7309, 0.8316], ["Al", 0.2022, 0.5027, 0.9039], ["Al", 0.8632, 0.1392, 0.8394], ["Al", 0.5915, 0.6519, 0.5234], ["O", 0.6703, 0.8512, 0.8635], ["O", 0.3803, 0.215, 0.5571], ["O", 0.6623, 0.6015, 0.5694], ["Hf", 0.7437, 0.3738, 0.791], ["Hf", 0.5517, 0.4407, 0.6801], ["O", 0.0423, 0.5509, 0.7058], ["O", 0.5265, 0.9881, 0.6438], ["O", 0.1246, 0.6312, 0.458], ["Hf", 0.0593, 0.7119, 0.7453], ["Al", 0.3057, 0.9821, 0.9026], ["O", 0.2731, 0.0596, 0.6358], ["O", 0.8861, 0.3706, 0.7427], ["O", 0.0223, 0.4662, 0.8891], ["O", 0.3576, 0.8753, 0.716], ["O", 0.616, 0.2513, 0.7693], ["O", 0.407, 0.4185, 0.7254], ["O", 0.4863, 0.7559, 0.9539], ["Hf", 0.4438, 0.4371, 0.8565], ["O", 0.9388, 0.7288, 0.7981], ["O", 0.4624, 0.0068, 0.8834], ["O", 0.5194, 0.6893, 0.7211], ["O", 0.6784, 0.4929, 0.7289], ["Al", 0.6661, 0.6005, 0.8332], ["O", 0.3795, 0.371, 0.4658], ["O", 0.9955, 0.1927, 0.8704], ["O", 0.3788, 0.3604, 0.9867], ["O", 0.6682, 0.9781, 0.7819], ["O", 0.9746, 0.27, 0.5294], ["O", 0.7415, 0.1187, 0.6961], ["O", 0.2128, 0.2514, 0.4913], ["O", 0.7528, 0.1016, 0.8819], ["Hf", 0.0645, 0.6409, 0.6318], ["O", 0.4565, 0.5595, 0.6448], ["O", 0.3568, 0.3361, 0.8006], ["Al", 0.7763, 0.5426, 0.5995], ["O", 0.1596, 0.3499, 0.7236], ["O", 0.9295, 0.7575, 0.8857], ["O", 0.1111, 0.3418, 0.8017], ["O", 0.3505, 0.5713, 0.8157], ["Hf", 0.9791, 0.6127, 0.8468], ["O", 0.4776, 0.9496, 0.4891], ["O", 0.1641, 0.6752, 0.581], ["O", 0.1298, 0.1099, 0.9816], ["O", 0.7132, 0.9837, 0.9487], ["O", 0.6189, 0.1288, 0.4593], ["Hf", 0.337, 0.6168, 0.5872], ["O", 0.3483, 0.7796, 0.6335], ["O", 0.6893, 0.7368, 0.4895], ["O", 0.8156, 0.5336, 0.8317], ["Al", 0.3833, 0.9361, 0.6261], ["O", 0.9471, 0.4894, 0.4846], ["O", 0.3553, 0.1149, 0.8004], ["O", 0.1636, 0.2898, 0.6406], ["O", 0.5233, 0.2808, 0.8784], ["O", 0.7235, 0.463, 0.6478], ["Hf", 0.0275, 0.237, 0.7547], ["O", 0.3472, 0.9565, 0.5683], ["O", 0.8877, 0.2169, 0.6273], ["O", 0.8829, 0.9712, 0.8337], ["Hf", 0.2224, 0.2226, 0.8345], ["Al", 0.3838, 0.8628, 0.5225], ["Al", 0.0861, 0.1657, 0.5139], ["O", 0.2181, 0.1176, 0.8921], ["Al", 0.0666, 0.115, 0.9164], ["O", 0.5938, 0.4657, 0.8115], ["O", 0.872, 0.8799, 0.4603], ["O", 0.0029, 0.4524, 0.6391], ["Al", 0.8868, 0.1052, 0.6669], ["O", 0.9827, 0.2384, 0.9496], ["O", 0.8423, 0.6518, 0.722], ["Hf", 0.5315, 0.8827, 0.7404], ["Hf", 0.2678, 0.9903, 0.7642], ["O", 0.2666, 0.8079, 0.4894], ["O", 0.3029, 0.9607, 0.9583], ["O", 0.448, 0.7225, 0.5449], ["O", 0.8718, 0.8526, 0.9855], ["O", 0.316, 0.4684, 0.5532], ["O", 0.2584, 0.3713, 0.8736], ["O", 0.5293, 0.0701, 0.7278], ["O", 0.0774, 0.7454, 0.9589], ["Hf", 0.8643, 0.8151, 0.6774], ["Al", 0.5184, 0.885, 0.8477], ["O", 0.7023, 0.8266, 0.7152], ["O", 0.5373, 0.533, 0.4901], ["Hf", 0.2432, 0.4713, 0.7714], ["Al", 0.8694, 0.3855, 0.5154], ["Al", 0.4716, 0.6664, 0.9083], ["O", 0.8042, 0.3038, 0.8479], ["O", 0.5499, 0.1882, 0.9658], ["Al", 0.3383, 0.3339, 0.5247], ["O", 0.8462, 0.1678, 0.7806], ["Al", 0.6779, 0.6603, 0.7356], ["Al", 0.698, 0.1167, 0.7533], ["O", 0.8698, 0.4368, 0.5704], ["O", 0.055, 0.7735, 0.6768], ["Hf", 0.8169, 0.8625, 0.7859], ["O", 0.753, 0.311, 0.4886], ["O", 0.2438, 0.6358, 0.7351], ["O", 0.3668, 0.5455, 0.9058], ["O", 0.1303, 0.1499, 0.5685], ["Hf", 0.5838, 0.1347, 0.9067], ["O", 0.0005, 0.9673, 0.9167], ["O", 0.6758, 0.7147, 0.791], ["O", 0.5848, 0.5823, 0.8812], ["O", 0.2281, 0.5554, 0.6511], ["Hf", 0.4305, 0.2381, 0.7474], ["Al", 0.2837, 0.1076, 0.579], ["Hf", 0.8971, 0.3491, 0.9036], ["O", 0.153, 0.6536, 0.8786], ["Al", 0.0776, 0.8147, 0.9078], ["Hf", 0.8644, 0.4901, 0.6931], ["O", 0.6379, 0.6033, 0.986], ["Al", 0.1907, 0.1554, 0.6719], ["O", 0.5261, 0.2595, 0.6773], ["O", 0.1818, 0.4895, 0.9597], ["O", 0.1787, 0.832, 0.783], ["Hf", 0.8175, 0.9171, 0.8953], ["Hf", 0.3601, 0.682, 0.6881], ["O", 0.209, 0.8729, 0.8775], ["O", 0.286, 0.1354, 0.7189], ["Al", 0.5832, 0.1077, 0.6735], ["O", 0.0319, 0.1368, 0.696], ["O", 0.9348, 0.8802, 0.7363], ["O", 0.1135, 0.5911, 0.7989], ["O", 0.433, 0.883, 0.7969], ["O", 0.8705, 0.6584, 0.6321], ["Al", 0.1419, 0.4275, 0.6735], ["O", 0.8732, 0.9614, 0.6446], ["Hf", 0.0076, 0.3009, 0.5953]]}, "structure_after_r2scan": {"lattice_angstrom": [[10.88, 0.0, 0.0], [0.0, 10.88, 0.0], [0.0, 0.0, 30.706]], "sites_fractional": [["Si", 0.9758, 0.9846, 0.4414], ["Si", 0.2688, 0.2844, 0.4399], ["Si", 0.0174, 0.5409, 0.441], ["Si", 0.2242, 0.7439, 0.4444], ["Si", 0.5238, 0.0236, 0.4443], ["Si", 0.7181, 0.2405, 0.4441], ["Si", 0.4829, 0.4884, 0.4443], ["Si", 0.7644, 0.7861, 0.4452], ["Si", 0.1223, 0.3894, 0.3986], ["Si", 0.3734, 0.1275, 0.4016], ["Si", 0.1185, 0.8783, 0.398], ["Si", 0.3717, 0.6327, 0.4021], ["Si", 0.6178, 0.3788, 0.3982], ["Si", 0.8686, 0.1333, 0.4011], ["Si", 0.6264, 0.8856, 0.3981], ["Si", 0.8688, 0.6391, 0.3994], ["Si", 0.0005, 0.2518, 0.3559], ["Si", 0.2494, 0.0018, 0.3555], ["Si", 0.9986, 0.7517, 0.3532], ["Si", 0.2543, 0.506, 0.3542], ["Si", 0.4971, 0.2499, 0.3542], ["Si", 0.7528, 0.0053, 0.3537], ["Si", 0.5017, 0.752, 0.356], ["Si", 0.7504, 0.503, 0.3556], ["Si", 0.125, 0.125, 0.31], ["Si", 0.375, 0.375, 0.31], ["Si", 0.125, 0.625, 0.31], ["Si", 0.375, 0.875, 0.31], ["Si", 0.625, 0.125, 0.31], ["Si", 0.875, 0.375, 0.31], ["Si", 0.625, 0.625, 0.31], ["Si", 0.875, 0.875, 0.31], ["Si", 0.0, 0.0, 0.2657], ["Si", 0.25, 0.25, 0.2657], ["Si", 0.0, 0.5, 0.2657], ["Si", 0.25, 0.75, 0.2657], ["Si", 0.5, 0.0, 0.2657], ["Si", 0.75, 0.25, 0.2657], ["Si", 0.5, 0.5, 0.2657], ["Si", 0.75, 0.75, 0.2657], ["Si", 0.125, 0.375, 0.2214], ["Si", 0.375, 0.125, 0.2214], ["Si", 0.125, 0.875, 0.2214], ["Si", 0.375, 0.625, 0.2214], ["Si", 0.625, 0.375, 0.2214], ["Si", 0.875, 0.125, 0.2214], ["Si", 0.625, 0.875, 0.2214], ["Si", 0.875, 0.625, 0.2214], ["Si", 0.0, 0.25, 0.1772], ["Si", 0.25, 0.0, 0.1772], ["Si", 0.0, 0.75, 0.1772], ["Si", 0.25, 0.5, 0.1772], ["Si", 0.5, 0.25, 0.1772], ["Si", 0.75, 0.0, 0.1772], ["Si", 0.5, 0.75, 0.1772], ["Si", 0.75, 0.5, 0.1772], ["Si", 0.125, 0.125, 0.1329], ["Si", 0.375, 0.375, 0.1329], ["Si", 0.125, 0.625, 0.1329], ["Si", 0.375, 0.875, 0.1329], ["Si", 0.625, 0.125, 0.1329], ["Si", 0.875, 0.375, 0.1329], ["Si", 0.625, 0.625, 0.1329], ["Si", 0.875, 0.875, 0.1329], ["Si", 0.0002, 0.0001, 0.0891], ["Si", 0.2524, 0.2444, 0.0907], ["Si", 0.0022, 0.4968, 0.0871], ["Si", 0.2534, 0.7463, 0.0868], ["Si", 0.504, 0.9939, 0.088], ["Si", 0.7533, 0.2452, 0.0871], ["Si", 0.5025, 0.4982, 0.0883], ["Si", 0.7584, 0.7418, 0.0874], ["Si", 0.1276, 0.3636, 0.0456], ["Si", 0.3765, 0.1217, 0.0463], ["Si", 0.1251, 0.8773, 0.0453], ["Si", 0.3756, 0.615, 0.0412], ["Si", 0.6308, 0.3735, 0.044], ["Si", 0.8716, 0.1126, 0.0406], ["Si", 0.6266, 0.8612, 0.0439], ["Si", 0.8841, 0.6182, 0.0388], ["Si", 0.027, 0.2158, 0.002], ["Si", 0.2389, 0.0144, 0.0018], ["Si", 0.9906, 0.7736, 0.9986], ["Si", 0.2687, 0.4611, 0.0003], ["Si", 0.4813, 0.2668, 0.0048], ["Si", 0.7647, 0.9594, 0.9977], ["Si", 0.5335, 0.7095, 1.0], ["Si", 0.7422, 0.5022, 0.9956], ["O", 0.1322, 0.1102, 0.7866], ["O", 0.0481, 0.0487, 0.4816], ["O", 0.7978, 0.4369, 0.9506], ["O", 0.4305, 0.7729, 0.8667], ["Hf", 0.2738, 0.7377, 0.8308], ["Al", 0.2091, 0.5094, 0.9036], ["Al", 0.873, 0.1493, 0.8402], ["Al", 0.5954, 0.6573, 0.5217], ["O", 0.6821, 0.8639, 0.862], ["O", 0.3843, 0.2247, 0.5564], ["O", 0.6667, 0.6081, 0.5681], ["Hf", 0.7524, 0.3815, 0.7902], ["Hf", 0.5601, 0.4493, 0.6795], ["O", 0.049, 0.5573, 0.7046], ["O", 0.5332, 0.0004, 0.6411], ["O", 0.1262, 0.6347, 0.4569], ["Hf", 0.0665, 0.7182, 0.7444], ["Al", 0.3121, 0.9879, 0.9028], ["O", 0.2809, 0.0688, 0.6343], ["O", 0.8939, 0.3766, 0.7414], ["O", 0.0255, 0.4728, 0.8888], ["O", 0.3676, 0.8827, 0.7158], ["O", 0.6271, 0.2559, 0.7687], ["O", 0.4164, 0.4242, 0.725], ["O", 0.4888, 0.7622, 0.9534], ["Hf", 0.4523, 0.4437, 0.8556], ["O", 0.9482, 0.7331, 0.7968], ["O", 0.4689, 0.0125, 0.8838], ["O", 0.5242, 0.6912, 0.7221], ["O", 0.6878, 0.5005, 0.7278], ["Al", 0.6723, 0.608, 0.831], ["O", 0.3806, 0.377, 0.4643], ["O", 0.0072, 0.2025, 0.8701], ["O", 0.3783, 0.3634, 0.9857], ["O", 0.6834, 0.9813, 0.7776], ["O", 0.9789, 0.2766, 0.5284], ["O", 0.7526, 0.1265, 0.6948], ["O", 0.2155, 0.2566, 0.4906], ["O", 0.7646, 0.1132, 0.8838], ["Hf", 0.072, 0.6516, 0.631], ["O", 0.4644, 0.5671, 0.6441], ["O", 0.3652, 0.3422, 0.7997], ["Al", 0.7825, 0.5513, 0.598], ["O", 0.1672, 0.3577, 0.722], ["O", 0.9374, 0.7672, 0.8832], ["O", 0.1194, 0.3477, 0.8002], ["O", 0.3584, 0.578, 0.8149], ["Hf", 0.9869, 0.6186, 0.8463], ["O", 0.4796, 0.9546, 0.4874], ["O", 0.1721, 0.6853, 0.5808], ["O", 0.1336, 0.1164, 0.9809], ["O", 0.7106, 0.9946, 0.9488], ["O", 0.6209, 0.1323, 0.4581], ["Hf", 0.3445, 0.6246, 0.5863], ["O", 0.3567, 0.7892, 0.6332], ["O", 0.6928, 0.7407, 0.4879], ["O", 0.8221, 0.5423, 0.8294], ["Al", 0.3912, 0.9451, 0.6239], ["O", 0.9484, 0.4946, 0.4836], ["O", 0.3657, 0.1218, 0.8001], ["O", 0.1716, 0.2989, 0.6393], ["O", 0.5307, 0.2856, 0.8766], ["O", 0.7307, 0.4729, 0.6467], ["Hf", 0.0364, 0.2434, 0.7538], ["O", 0.3508, 0.9633, 0.5666], ["O", 0.8978, 0.2253, 0.6263], ["O", 0.8936, 0.9828, 0.8361], ["Hf", 0.23, 0.229, 0.8342], ["Al", 0.3865, 0.8681, 0.5207], ["Al", 0.0882, 0.1701, 0.5128], ["O", 0.2268, 0.1247, 0.8917], ["Al", 0.0755, 0.1246, 0.917], ["O", 0.6007, 0.4724, 0.8097], ["O", 0.8745, 0.8836, 0.459], ["O", 0.0115, 0.4622, 0.6373], ["Al", 0.8975, 0.1128, 0.6654], ["O", 0.9865, 0.2454, 0.9496], ["O", 0.8508, 0.6593, 0.7209], ["Hf", 0.5418, 0.887, 0.7395], ["Hf", 0.279, 0.9984, 0.7636], ["O", 0.2698, 0.8106, 0.488], ["O", 0.3012, 0.9628, 0.9578], ["O", 0.4528, 0.7293, 0.544], ["O", 0.8697, 0.8577, 0.9793], ["O", 0.3215, 0.4766, 0.5525], ["O", 0.2638, 0.3802, 0.8718], ["O", 0.5398, 0.0757, 0.7264], ["O", 0.0773, 0.7497, 0.957], ["Hf", 0.869, 0.8234, 0.6767], ["Al", 0.5264, 0.8918, 0.8485], ["O", 0.6999, 0.8261, 0.7072], ["O", 0.5388, 0.5379, 0.489], ["Hf", 0.2515, 0.4774, 0.7707], ["Al", 0.8716, 0.3902, 0.5144], ["Al", 0.4788, 0.6715, 0.9082], ["O", 0.8132, 0.3122, 0.847], ["O", 0.5473, 0.1954, 0.9644], ["Al", 0.3403, 0.3418, 0.5235], ["O", 0.8572, 0.1736, 0.7806], ["Al", 0.6863, 0.6684, 0.7339], ["Al", 0.7111, 0.1232, 0.7517], ["O", 0.8749, 0.444, 0.5693], ["O", 0.0628, 0.7814, 0.6776], ["Hf", 0.8299, 0.8718, 0.7904], ["O", 0.7566, 0.3135, 0.4875], ["O", 0.2508, 0.6412, 0.734], ["O", 0.3744, 0.5505, 0.905], ["O", 0.1347, 0.1562, 0.5674], ["Hf", 0.5907, 0.1411, 0.907], ["O", 0.0093, 0.9763, 0.9161], ["O", 0.6847, 0.7247, 0.7892], ["O", 0.5905, 0.5902, 0.879], ["O", 0.2353, 0.565, 0.6502], ["Hf", 0.4419, 0.2447, 0.7467], ["Al", 0.2888, 0.1152, 0.5774], ["Hf", 0.9014, 0.3554, 0.9044], ["O", 0.1614, 0.659, 0.8774], ["Al", 0.0841, 0.8228, 0.9068], ["Hf", 0.8721, 0.4976, 0.692], ["O", 0.6365, 0.6055, 0.9836], ["Al", 0.2003, 0.1653, 0.6708], ["O", 0.5384, 0.268, 0.6773], ["O", 0.1859, 0.4939, 0.9588], ["O", 0.189, 0.8386, 0.7815], ["Hf", 0.8259, 0.9273, 0.8987], ["Hf", 0.3679, 0.6898, 0.6874], ["O", 0.2162, 0.8795, 0.8761], ["O", 0.2963, 0.1435, 0.7179], ["Al", 0.5928, 0.115, 0.6722], ["O", 0.0423, 0.144, 0.695], ["O", 0.9327, 0.8888, 0.7367], ["O", 0.1209, 0.5964, 0.7979], ["O", 0.4451, 0.8924, 0.7968], ["O", 0.8778, 0.6675, 0.6305], ["Al", 0.1492, 0.4362, 0.672], ["O", 0.887, 0.9685, 0.6436], ["Hf", 0.0151, 0.3097, 0.5935]]}, "definitions": "The barrier for holes is the channel's valence edge less the insulator's, and that for electrons is the insulator's conduction edge less the channel's. By our own rule, the glass's valence edge passes over one filled level for every 20 anions, which in oxides usually puts it 0.2 to 0.7 eV under the highest, and with nitrogen can put it further. Its conduction edge passes over up to as many empty levels that are spread over fewer than ten atoms.", "notes_on_the_results": {"why_null": "The main method's barriers for holes are left null, as their mean misses the measurements on this pair by over 1 eV. So are any other method's that miss by as much, and any estimate that is made from them."}, "run_times": ["r²SCAN and HSE06 on the channel's crystal in our DFT code (8 atoms): 26 s on 16 vCPUs (Intel Xeon).", "melt, quench and vibrations of the glass with PET-MAD, 6 runs (110 atoms): 1,183 to 3,055 s each on 4 vCPUs (AMD EPYC, Intel Xeon).", "r²SCAN relaxation of the glass in our DFT code, 6 runs (110 atoms): 103 to 421 s each on 16 vCPUs (AMD EPYC, Intel Xeon).", "levels of the glass in our DFT code, once with HSE06 and twice with dielectric-dependent PBE0, 6 runs (110 atoms): 289 to 497 s each on 16 vCPUs (AMD EPYC).", "melt and quench of the insulator on the channel with PET-MAD, 10 runs (225 atoms): 495 to 1,260 s each on 16 vCPUs (AMD EPYC, Intel Xeon).", "r²SCAN relaxation of the stack in our DFT code, 10 runs (225 atoms): 121 to 373 s each on 16 vCPUs (AMD EPYC, Intel Xeon)."]}